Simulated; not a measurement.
{"formula": "RbGa7", "space_group": "R-3m", "property": "plasma frequency and Fermi velocity", "method": {"name": "r²SCAN", "program": "The DFT code and BoltzTraP2 26.3.1", "known_error": "In our tests on 28 metals, its plasma frequencies missed the measured ones by 13% in the median and were mostly too high, most of all in the magnets Fe and FeSn, at 1.7 and 2.6 times the measured."}, "notes": ["BoltzTraP2 interpolated the bands from 512 irreducible k-points. The sums over the Fermi surface are at 300 K, without spin–orbit coupling. The plasma frequency is Drude's, unscreened. All electrons are taken to have one mean free path λ, which isn't calculated. Correlations that make electrons heavier are left out."], "structure": {"cell": {"a": 6.628, "c": 28.36}, "sites": [["Rb", "6c", 0, 0, 0.1952], ["Ga", "6c", 0, 0, 0.4554], ["Ga", "18h", 0.1329, 0.8671, 0.6851], ["Ga", "18h", 0.1392, 0.8608, 0.0767]], "relaxed_in": "r²SCAN", "starting_structure": "a measured one from the Crystallography Open Database"}, "values": {"plasma_frequency_eV": 2.5, "rms_fermi_velocity_1e5_m_per_s": 5.06, "resistivity_times_mean_free_path_1e-16_ohm_m2": 50.2, "lowest_plasma_frequency_eV": 0.82, "highest_plasma_frequency_eV": 3.01, "resistivity_times_mean_free_path_along_best_axis_1e-16_ohm_m2": 35.9, "resistivity_times_mean_free_path_along_worst_axis_1e-16_ohm_m2": 248}, "ground_state": {"method": "r²SCAN", "program": "dft", "energy_above_hull_meV_per_atom": 0, "magnetic_order": "none"}, "notes_on_the_results": {"notes": ["The plasma frequency is 3.01 eV in the ab plane and 0.82 along c, with a root mean square of 2.50. On their own k-mesh, these sums have 0.21 states per eV and atom at the Fermi level.", "The resistivity times λ is 35.9 × 10⁻¹⁶ Ω m² in the ab plane and 248 along c, with a harmonic mean of 50.2."]}, "run_times": {"this_property": ["r²SCAN single point with band energies, 7 runs (16 atoms, 196 k-points): from 11 s (bands at 28 k-points) to 42 s (bands at 512 k-points) on 16 vCPUs (AMD EPYC), summing to 3.0 min.", "BoltzTraP2, band interpolation and Boltzmann transport, 4 runs (16 atoms, 3 bands): from 5 s (28 irreducible k-points) to 6 s (512 irreducible k-points) on 4 vCPUs (AMD EPYC), summing to 21 s.", "Together these used 50 vCPU-minutes."]}}